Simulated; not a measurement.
{"series": "RhO2* → RhO* + O*, on the clean faces of conductors", "what_changes": "the face", "about": "These values are gathered from the members' own records, and the series may have further members that aren't given here. A pair of members is compared in the methods that have both. The methods disagree on it if two put it in opposite orders, each by more than any stated margin, and it's otherwise too close to tell if one is within that margin. Signs are counted likewise. A percentage is null where the mean size is within the margin. Agreement between methods doesn't show that they're right.", "quantities": [{"quantity": "the reaction's energy, in eV", "methods_and_checks": ["Plane-wave PAW DFT. rev-vdW-DF2 made the structures and vibrations, from starts that learned potentials proposed, and r²SCAN+rVV10, optB88-vdW and RPBE are single points on those structures. optB88-vdW is close kin to rev-vdW-DF2, so their agreement shows little, and RPBE has no dispersion, so it binds large fragments too weakly. A star marks what is adsorbed. Each fragment is alone in its cell on a clean face, where a film that grows is crowded and rough. Energies are electronic, with no zero-point energy unless they say so. Against 9 binding energies of H, O and small molecules on Ru, Rh and Ir, derived from measurements, the mean absolute error was 0.33 eV (29% of the mean size) in rev-vdW-DF2, 0.49 (43%) in r²SCAN+rVV10, 0.33 (29%) in optB88-vdW and 0.29 (25%) in RPBE. In rev-vdW-DF2, all of them were too strong. RPBE's error is mostly that of NH₃ and two alkanes, which it binds too weakly or not at all. In rev-vdW-DF2, 7 differences between them of over 0.2 eV (0.61 on average) were 25% off, and 100% had the right sign. So rev-vdW-DF2 missed our pass mark (0.2 eV and 25%, with differences under 50% off and 85% right in sign). Trends between faces are barely tested. No measured case had a halogen, a precursor or a large ligand, or was on Mo or a compound. In all 26 whole reactions that were checked against tabulated enthalpies (of metal halides, carbonyls and RuO₄), all four methods put the way from the gaseous precursor to the film too far uphill, by a mean 1.6 to 1.9 eV a molecule (47% to 57% of the mean size). Their spread doesn't show this error, and how it's shared among the steps is unknown."], "members": [{"member": "Rh(100)", "rev-vdW-DF2": 0.13, "r²SCAN+rVV10": 0.13, "optB88-vdW": 0.12, "RPBE": 0.12}, {"member": "Rh(111)", "rev-vdW-DF2": 0.13, "r²SCAN+rVV10": 0.12, "optB88-vdW": 0.12, "RPBE": 0.07}, {"member": "Rh(211)", "rev-vdW-DF2": -0.27, "r²SCAN+rVV10": -0.24, "optB88-vdW": -0.25, "RPBE": -0.41}], "agreement": {"margin": 0.05, "all methods but RPBE": {"on_each_member's_sign": {"agree": 3, "disagree": 0}, "on_each_pair's_order": {"agree": 2, "disagree": 0, "too_close_to_tell": 1}}, "all methods": {"on_each_member's_sign": {"agree": 3, "disagree": 0}, "on_each_pair's_order": {"agree": 2, "disagree": 0, "too_close_to_tell": 1}}, "r²SCAN+rVV10 against rev-vdW-DF2": {"on_each_member's_sign": {"agree": 3, "disagree": 0}, "on_each_pair's_order": {"agree": 2, "disagree": 0, "too_close_to_tell": 1}, "mean_difference": 0.00667, "mean_absolute_difference_as_percent_of_the_mean_size": 7.5, "mean_absolute_difference_in_changes_between_members_as_percent_of_their_mean_size": 10.0}, "optB88-vdW against rev-vdW-DF2": {"on_each_member's_sign": {"agree": 3, "disagree": 0}, "on_each_pair's_order": {"agree": 2, "disagree": 0, "too_close_to_tell": 1}, "mean_difference": 0.0, "mean_absolute_difference_as_percent_of_the_mean_size": 7.5, "mean_absolute_difference_in_changes_between_members_as_percent_of_their_mean_size": 7.5}, "RPBE against rev-vdW-DF2": {"on_each_member's_sign": {"agree": 3, "disagree": 0}, "on_each_pair's_order": {"agree": 2, "disagree": 0, "too_close_to_tell": 1}, "mean_difference": -0.07, "mean_absolute_difference_as_percent_of_the_mean_size": 39.6, "mean_absolute_difference_in_changes_between_members_as_percent_of_their_mean_size": 32.5}}}, {"quantity": "the barrier, as the rise from the reactants to the highest of them, the top and the products, in eV", "methods_and_checks": ["Plane-wave PAW DFT. rev-vdW-DF2 made the structures and vibrations, from starts that learned potentials proposed, and r²SCAN+rVV10, optB88-vdW and RPBE are single points on those structures. optB88-vdW is close kin to rev-vdW-DF2, so their agreement shows little, and RPBE has no dispersion, so it binds large fragments too weakly. A star marks what is adsorbed. Each fragment is alone in its cell on a clean face, where a film that grows is crowded and rough. Energies are electronic, with no zero-point energy unless they say so. Against 15 barriers of small molecules on Ru, Rh, Ir and NiAl, derived from measurements (three are those of functionals that match molecular beams, one of them RPBE), the mean absolute error was 0.41 eV (46% of the mean size) in rev-vdW-DF2, 0.50 (55%) in r²SCAN+rVV10, 0.35 (39%) in optB88-vdW and 0.16 (18%) in RPBE. On average rev-vdW-DF2 put the 7 from the gas 0.56 eV (77%) too low, the 5 splittings on the surface 0.29 eV (31%) too low and the 3 recombinations 0.28 eV (22%) too high. In rev-vdW-DF2, 29 differences between them of over 0.2 eV (0.87 on average) were 58% off, and 86% had the right sign. So rev-vdW-DF2 missed our pass mark (0.2 eV and 25%, with differences under 50% off and 85% right in sign). RPBE met it. Trends between faces are barely tested. No measured case had a halogen, a precursor or a large ligand, or was on Mo or a silicide. In all 26 whole reactions that were checked against tabulated enthalpies (of metal halides, carbonyls and RuO₄), all four methods put the way from the gaseous precursor to the film too far uphill, by a mean 1.6 to 1.9 eV a molecule (47% to 57% of the mean size). Their spread doesn't show this error, and how it's shared among the steps is unknown."], "members": [{"member": "Rh(100)", "rev-vdW-DF2": 0.48, "r²SCAN+rVV10": 0.52, "optB88-vdW": 0.45, "RPBE": 0.43}, {"member": "Rh(111)", "rev-vdW-DF2": 0.24, "r²SCAN+rVV10": 0.22, "optB88-vdW": 0.24, "RPBE": 0.22}, {"member": "Rh(211)", "rev-vdW-DF2": 0.28, "r²SCAN+rVV10": 0.3, "optB88-vdW": 0.29, "RPBE": 0.27}], "agreement": {"margin": 0.05, "all methods but RPBE": {"on_each_member's_sign": {"agree": 3, "disagree": 0}, "on_each_pair's_order": {"agree": 2, "disagree": 0, "too_close_to_tell": 1}}, "all methods": {"on_each_member's_sign": {"agree": 3, "disagree": 0}, "on_each_pair's_order": {"agree": 2, "disagree": 0, "too_close_to_tell": 1}}, "r²SCAN+rVV10 against rev-vdW-DF2": {"on_each_member's_sign": {"agree": 3, "disagree": 0}, "on_each_pair's_order": {"agree": 2, "disagree": 0, "too_close_to_tell": 1}, "mean_difference": 0.0133, "mean_absolute_difference_as_percent_of_the_mean_size": 8.0, "mean_absolute_difference_in_changes_between_members_as_percent_of_their_mean_size": 25.0}, "optB88-vdW against rev-vdW-DF2": {"on_each_member's_sign": {"agree": 3, "disagree": 0}, "on_each_pair's_order": {"agree": 2, "disagree": 0, "too_close_to_tell": 1}, "mean_difference": -0.00667, "mean_absolute_difference_as_percent_of_the_mean_size": 4.0, "mean_absolute_difference_in_changes_between_members_as_percent_of_their_mean_size": 16.7}, "RPBE against rev-vdW-DF2": {"on_each_member's_sign": {"agree": 3, "disagree": 0}, "on_each_pair's_order": {"agree": 2, "disagree": 0, "too_close_to_tell": 1}, "mean_difference": -0.0267, "mean_absolute_difference_as_percent_of_the_mean_size": 8.0, "mean_absolute_difference_in_changes_between_members_as_percent_of_their_mean_size": 16.7}}}]}